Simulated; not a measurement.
{"formula": "Cs2CdGe3Se8", "space_group": "P2_12_12_1", "property": "a calculation that gave no result", "of": "the gap and the moments in HISS, a hybrid with two range separations", "method": {"name": "a middle-range hybrid, starting from the crystal as relaxed in r²SCAN+rVV10", "program": "dft", "in_general": "HISS has exact exchange only at middle range (Lucero et al., 2012). Spin–orbit coupling and zero-point motion are left out. Allowing for those, in our tests it usually beat HSE06 in main-group semiconductors above 1.5 eV (tetrahedral ones mostly within 0.3), copper and silver halides, and wide-gap ionic crystals, though there it stays too narrow. Narrower gaps were too wide, and transition-metal oxides' by up to 3 eV. The DFT code gives the levels and the moments, and our own scripts find the band edges among them."}, "notes": ["Its times may leave out other runs that it had begun."], "structure": {"cell": {"a": 7.716, "b": 12.597, "c": 17.847}, "sites": [["Cs", "4a", 0.2307, 0.1874, 0.3472], ["Cs", "4a", 0.2446, 0.1187, 0.9492], ["Cd", "4a", 0.0176, 0.0014, 0.6534], ["Ge", "4a", 0.0178, 0.5272, 0.3452], ["Ge", "4a", 0.2368, 0.5532, 0.675], ["Ge", "4a", 0.2412, 0.5633, 0.0167], ["Se", "4a", 0.0049, 0.9121, 0.2635], ["Se", "4a", 0.0005, 0.401, 0.4477], ["Se", "4a", 0.0065, 0.1279, 0.7717], ["Se", "4a", 0.0138, 0.1275, 0.5341], ["Se", "4a", 0.2177, 0.3687, 0.6408], ["Se", "4a", 0.2246, 0.1361, 0.1509], ["Se", "4a", 0.2317, 0.3785, 0.0496], ["Se", "4a", 0.2409, 0.365, 0.8414]], "relaxed_in": "r²SCAN+rVV10", "starting_structure": "a measured one from the Crystallography Open Database"}, "notes_on_the_results": {"notes": ["The run of HISS didn't finish."]}, "run_times": {"this_calculation": ["HISS single point with band energies, unfinished (56 atoms, 4 k-points, bands at 2 k-points): 10 h on 32 vCPUs (Intel Xeon)."]}}